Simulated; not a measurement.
{"formula": "BeCdSn2As4", "space_group": "I-4", "property": "point defect", "of": {"defect": "Sb on Sn's site", "site": ["Sn", "2d", 0, 0.5, 0.75]}, "method": {"name": "HSE06 supercell at one k-point, with the atoms held where r²SCAN+rVV10 left them after a search in PBEsol, and corrected for its size", "program": "VASP 6.6.1, with our DFT code for the band gap and the permittivities, and pydefect 0.10.1 for the correction"}, "notes": ["Charges from +1 to −3 were calculated, in a supercell of 48 atoms whose images lie 10.9 Å apart. There, at one mean-value k-point, away from Γ, VASP relaxed 22 defect structures with PBEsol, and then, with r²SCAN+rVV10, the best at each charge that the defect held. A relaxation stops, often at its first step in the second functional, once it is predicted to gain under 4 meV more in the first or 8 meV in the second, and that gain is counted. One that runs out of steps may have up to 50 meV left. The size correction (after Kumagai and Oba) uses a static permittivity of 13.9 to 14.1 by axis, from our DFT code's perturbation theory with r²SCAN. That functional gives this crystal a direct gap of only 0.51 eV, so the permittivity is a rough one, from a coarse k-mesh that avoids the points of high symmetry. Of two sites it is on the one that is lowest at a charge of +1, by 0.18 eV in PBEsol. Its other charges were started only there, and on another site its levels may differ.", "Only the nearest neighbours are listed, so longer bonds may be left out.", "A shallow level's depth isn't the hybrid's own, since the model takes its mass and permittivity from the study in r²SCAN.", "The remaining notes are on the crystal's structure and ground state.", "With spin–orbit coupling a gap in r²SCAN+rVV10 is usually too narrow, so it needn't be nearer the real one than the gap without."], "caution": "The crystal's structure or ground state is in some doubt; see the notes after the results.", "values": {"host_band_gap_eV": 0.83, "stable_charges": [1, 0], "transition_levels": [{"charges": "+1/0", "above_valence_band_eV": 0.83, "below_conduction_band_eV": 0.0, "kind": "shallow donor"}]}, "structure": {"cell": {"a": 5.817, "c": 11.733}, "sites": [["Be", "2a", 0, 0, 0], ["Cd", "2c", 0, 0.5, 0.25], ["Sn", "2b", 0, 0, 0.5], ["Sn", "2d", 0, 0.5, 0.75], ["As", "8g", 0.2238, 0.2248, 0.8854]], "relaxed_in": "r²SCAN+rVV10", "starting_structure": "a calculated one from the Open Quantum Materials Database"}, "ground_state": {"method": "r²SCAN+rVV10", "program": "our DFT code", "energy_above_hull_meV_per_atom": 22, "magnetic_order": "none"}, "notes_on_the_results": {"notes": ["VASP then ran HSE06 on two of the defect's structures and on the perfect cell, with the atoms held. Those are the states that were stable in r²SCAN or might become so, and the hybrid hasn't tested any other charge. The valence-band top is the perfect cell's highest level, moved by r²SCAN's step from its k-point to the true top, and the gap of 0.8 eV is HSE06's by our DFT code. These values leave out spin–orbit coupling, which narrows the ground state's gap by 0.10 eV.", "As the Fermi level rises through the gap, the defect's charge goes from +1 to 0. (+1/0) is shallow: no deeper state of its electron was found, and a hydrogen-like model with a calculated band mass of 0.084 free-electron masses binds it by under 0.01 eV. No negative state was found to be stable in the gap.", "Counting from the valence-band top, the study from r²SCAN+rVV10's energies, in the same gap, has (+1/0) shallow, under 0.01 eV from the conduction-band bottom by a hydrogen-like model.", "At a charge of +1, it has 4 As at 2.62 Å, where Sn had 4 As at 2.60 Å.", "The remaining notes are on the crystal's structure and ground state.", "In r²SCAN+rVV10, a gap as narrow as this crystal's is often half the real one, or less."], "on_the_method": {"known_error": "Twenty donors' levels were 0.13 eV from measured ones on average, but the eight deeper than 0.1 eV were 0.3 off and the worst 1.2."}}, "run_times": {"this_property": ["Our DFT code, r²SCAN single point, 2 runs (8 atoms): 9 s (4×4×4 k-mesh) and 15 s (200 k-points) on 4 vCPUs (AMD EPYC).", "Our DFT code, r²SCAN single point with band energies, 2 runs (8 atoms, 128 k-points): 10 s (bands at 3 k-points) and 24 s (bands at 97 k-points) on 4 vCPUs (AMD EPYC).", "Our DFT code, HSE06 single point with band energies (8 atoms, 75 k-points, bands at 1 k-point): 44 s on 16 vCPUs (AMD EPYC).", "Our DFT code, r²SCAN single point with band energies (8 atoms, 5×5×5 k-mesh, bands at 4 k-points): 15 s on 4 vCPUs (AMD EPYC).", "Our DFT code, r²SCAN DFPT permittivity and Born charges with their ground state (8 atoms, 4×4×4 k-mesh): 3.2 min on 16 vCPUs (AMD EPYC).", "Our DFT code, r²SCAN DFPT Γ-point phonons with their ground state (8 atoms, 4×4×4 k-mesh): 11 min on 16 vCPUs (AMD EPYC).", "pydefect, finite-size charge corrections, 24 runs: 2 to 3 s each on 4 vCPUs, summing to 54 s.", "Its runs, timed or not, include those on the perfect crystal, and the semilocal search for the defect's structures."]}}